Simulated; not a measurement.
{"formula": "Zn3Mn2Ta6O20", "space_group": "P1", "property": "orbital make-up of the electronic states", "method": {"name": "r²SCAN+U (U = 1.7 eV on Mn), with Löwdin's projections of the states", "program": "our DFT code", "known_error": "In our tests on eleven compounds of Cr to Ni, VASP's U, which acts on other orbitals than our DFT code's, gave the d states 1 to 9 points more of the valence edge, in one made the lowest empty state another band's, and moved the d states' centre up by up to 0.4 eV and the anion's p down by up to 0.6 in the five where those were compared, while another choice of orbitals often changes a share by 10 to 60% of itself."}, "notes": ["Our DFT code projects the states on free atoms' orbitals, made orthogonal by Löwdin's method, and our own script averages over energy, so counts and shares are approximate.", "A shell's centre is the mean energy of the middle 80% of its filled states, over all its element's atoms, and its marks are the means around their 10% and 90% points. Its count includes its share of the bonds, so a formally empty shell has one too.", "What a shell has below the lowest energy that is counted, as in the 2s bands of N, O and F, is left out, so its count can be short.", "In our tests against measurement (in arXiv:1505.05245 and arXiv:2007.11150), r²SCAN put the d states of Zn and Cd 1.6 to 3.2 eV too high.", "Energies are from the valence-band top, and states are counted down to −12 eV, or −17 for Zn 3d. A shell may have gaps between its marks, so its centre is a mean and needn't be a level. Weight in a distant band can pull a mark far out, and the centre too.", "The U lowers the filled states of the shell that it acts on and raises the empty ones, so these figures depend on its size.", "The shares of the highest filled and the lowest empty state are means over any states that are degenerate with them. Those within 0.3 eV can differ, since a flatter band nearby can outweigh that state.", "The rest of the states lies in shells that aren't named, such as most elements' outer s, or in no orbital, as between the atoms. Most metals' empty p shells aren't projected on, so their neighbours' counts and shares take in part of that weight.", "These states are calculated without spin–orbit coupling, which would split Ta 5d.", "The remaining notes are on the crystal's structure and ground state.", "In our tests on oxides of divalent Mn or Ni, the gap in r²SCAN with a U was mostly too narrow, by up to 1.8 eV.", "r²SCAN+U can choose the wrong magnetic order, or give one to a crystal that really has none."], "values": {"filled_shells": {"Zn 3d": {"electrons_per_atom": 9.9, "centre_eV": -5.48, "lower_mark_eV": -6.6, "upper_mark_eV": -3.4}, "Mn 3d": {"electrons_per_atom": 5.1, "centre_eV": -2.31, "lower_mark_eV": -4.9, "upper_mark_eV": -0.3}, "Ta 5d": {"electrons_per_atom": 2.3, "centre_eV": -5.15, "lower_mark_eV": -6.7, "upper_mark_eV": -2.7}, "O 2p": {"electrons_per_atom": 5.0, "centre_eV": -3.79, "lower_mark_eV": -6.3, "upper_mark_eV": -1.7}}, "shares_within_0.3_eV_of_the_valence_band_top_percent": {"Mn 3d": 47, "O 2p": 43, "Ta 5d": 6, "Zn 3d": 1, "the rest": 4}, "shares_within_0.3_eV_of_the_conduction_band_bottom_percent": {"Ta 5d": 89, "O 2p": 7, "the rest": 3}, "shares_of_the_highest_filled_state_percent": {"O 2p": 45, "Mn 3d": 45, "Ta 5d": 6, "Zn 3d": 1, "the rest": 3}, "shares_of_the_lowest_empty_state_percent": {"Ta 5d": 93, "O 2p": 3, "the rest": 3}}, "structure": {"cell": {"a": 7.141, "b": 7.206, "c": 7.654, "alpha": 75.65, "beta": 76.04, "gamma": 85.97}, "sites": [["Zn", "1a", 0, 0, 0], ["Zn", "1a", 0.2492, 0.7623, 0.7528], ["Zn", "1a", 0.7118, 0.2996, 0.7733], ["Mn", "1a", 0.1231, 0.6484, 0.246], ["Mn", "1a", 0.5971, 0.1736, 0.2454], ["Ta", "1a", 0.0724, 0.131, 0.3859], ["Ta", "1a", 0.2538, 0.3216, 0.6322], ["Ta", "1a", 0.4363, 0.9669, 0.0034], ["Ta", "1a", 0.5779, 0.6194, 0.3914], ["Ta", "1a", 0.7721, 0.8178, 0.6222], ["Ta", "1a", 0.9139, 0.4864, 0.0053], ["O", "1a", 0.0457, 0.8799, 0.5973], ["O", "1a", 0.0541, 0.371, 0.2066], ["O", "1a", 0.1551, 0.482, 0.8056], ["O", "1a", 0.1653, 0.9814, 0.1994], ["O", "1a", 0.2568, 0.0838, 0.8165], ["O", "1a", 0.3007, 0.5655, 0.426], ["O", "1a", 0.3247, 0.1761, 0.4256], ["O", "1a", 0.3334, 0.7333, 0.9899], ["O", "1a", 0.485, 0.2229, 1.0012], ["O", "1a", 0.5109, 0.7732, 0.5891], ["O", "1a", 0.5372, 0.3761, 0.5964], ["O", "1a", 0.5547, 0.8615, 0.2101], ["O", "1a", 0.6627, 0.9674, 0.802], ["O", "1a", 0.675, 0.4723, 0.2071], ["O", "1a", 0.7759, 0.5745, 0.8033], ["O", "1a", 0.8012, 0.0619, 0.4176], ["O", "1a", 0.8352, 0.6708, 0.4194], ["O", "1a", 0.8537, 0.2237, 1.0002], ["O", "1a", 0.9602, 0.74, 0.013], ["O", "1a", 0.9974, 0.2764, 0.5966]], "relaxed_in": "r²SCAN+U (U = 1.7 eV on Mn)", "starting_structure": "a calculated one from the Materials Project"}, "ground_state": {"method": "r²SCAN+U", "program": "our DFT code", "energy_above_hull_meV_per_atom": 52, "magnetic_order": "ferrimagnetic"}, "notes_on_the_results": {"notes": ["The remaining notes are on the crystal's structure and ground state.", "Its opposed Mn moments are equal, as in an antiferromagnet, and it counts as ferrimagnetic only because no symmetry relates their sites."]}, "run_times": {"this_property": ["Our DFT code, r²SCAN+U single point with density of states (31 atoms, 4×4×4 k-mesh, 8×8×8 k-mesh for the density of states, spin-polarised): 6.0 min on 16 vCPUs (AMD EPYC)."]}}